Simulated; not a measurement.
{"formula": "Bi(NO3)(SeO3)", "space_group": "C2/c", "property": "electric field gradients and quadrupole couplings", "method": {"name": "r²SCAN+rVV10", "program": "dft", "known_error": "In our tests on 74 crystals, 83 quadrupole couplings of various elements lay typically 10% from the measured ones, and within 25% four times in five, though small ones can be far off."}, "notes": ["The gradients are for atoms at rest. Vzz is the tensor's principal value of largest size. A coupling is the size of eQVzz/h, for the isotope's tabulated quadrupole moment Q (Stone, IAEA, INDC(NDS)-0833, 2021, and for Bi arXiv:2503.19488). A site's number counts its element's sites in the structure's order. The gradients are calculated with harder PAW data than usual, which can change the gradients at elements other than Bi by about a tenth.", "Spin–orbit coupling is left out, which can move the gradients at and beside Bi. In our tests it moved some heavy elements' by next to nothing, and Bi's in Bi₂Se₃ by over half.", "The remaining notes are on the crystal's structure and ground state.", "Without spin–orbit coupling, a wide gap in r²SCAN+rVV10 of an oxide of Bi is typically within about 10% of the measured edge of absorption.", "With spin–orbit coupling a gap in r²SCAN+rVV10 is usually too narrow, so it needn't be nearer the real one than the gap without."], "caution": "Some of these results are doubtful; see the notes after them.", "structure": {"cell": {"a": 15.289, "b": 4.907, "c": 14.026, "beta": 112.85}, "sites": [["Bi", "8f", 0.1932, 0.161, 0.1022], ["N", "8f", 0.0555, 0.3443, 0.597], ["Se", "8f", 0.1342, 0.1175, 0.3289], ["O", "8f", 0.0068, 0.1439, 0.596], ["O", "8f", 0.0391, 0.4245, 0.1223], ["O", "8f", 0.1265, 0.3182, 0.57], ["O", "8f", 0.1704, 0.4452, 0.3436], ["O", "8f", 0.1977, 0.0253, 0.7631], ["O", "8f", 0.2038, 0.0369, 0.9433]], "relaxed_in": "r²SCAN+rVV10", "starting_structure": "a calculated one from the Open Quantum Materials Database"}, "values": {"sites": {"Bi": {"Vzz_1e21_V_per_m2": -24.7, "asymmetry": 0.42, "Vzz_axis": "towards a neighbouring O", "isotope": "209Bi", "quadrupole_coupling_size_MHz": 252, "highest_NQR_line_MHz": 41.4}, "N": {"Vzz_1e21_V_per_m2": 0.64, "asymmetry": 0.3, "isotope": "14N", "quadrupole_coupling_size_MHz": 0.316, "highest_NQR_line_MHz": 0.261}, "Se": {"Vzz_1e21_V_per_m2": -36.7, "asymmetry": 0.04}, "O1": {"Vzz_1e21_V_per_m2": -20.6, "asymmetry": 0.95, "isotope": "17O", "quadrupole_coupling_size_MHz": 12.8, "highest_NQR_line_MHz": 3.4}, "O2": {"Vzz_1e21_V_per_m2": 20.5, "asymmetry": 0.86, "isotope": "17O", "quadrupole_coupling_size_MHz": 12.7, "highest_NQR_line_MHz": 3.42}, "O3": {"Vzz_1e21_V_per_m2": 21.5, "asymmetry": 0.44, "isotope": "17O", "quadrupole_coupling_size_MHz": 13.3, "highest_NQR_line_MHz": 3.85}, "O4": {"Vzz_1e21_V_per_m2": 14.1, "asymmetry": 0.18, "isotope": "17O", "quadrupole_coupling_size_MHz": 8.75, "highest_NQR_line_MHz": 2.61}, "O5": {"Vzz_1e21_V_per_m2": 13.1, "asymmetry": 0.69, "isotope": "17O", "quadrupole_coupling_size_MHz": 8.09, "highest_NQR_line_MHz": 2.26}, "O6": {"Vzz_1e21_V_per_m2": 13.6, "asymmetry": 0.52, "isotope": "17O", "quadrupole_coupling_size_MHz": 8.42, "highest_NQR_line_MHz": 2.41}}}, "ground_state": {"method": "r²SCAN+rVV10", "program": "dft", "energy_above_hull_meV_per_atom": 0, "magnetic_order": "none"}, "notes_on_the_results": {"notes": ["By Löwdin's projections, Bi's p orbital along the axis of Vzz holds 0.53 electrons, and the two across it 0.48 each on average. These counts move charge from anions to cations, so they compare only between sites with like neighbours, and to about 0.03 electron. In our tests an imbalance of under 0.2 electron followed the gradient poorly.", "Where the asymmetry is near 1, Vzz's sign and axis say little.", "The remaining notes are on the crystal's structure and ground state.", "The ground state's band edges weren't searched for again with spin–orbit coupling, so its gap with that may be too wide."]}, "run_times": {"this_property": ["r²SCAN+rVV10 single point with electric field gradients (36 atoms, 108 k-points, 800 eV cutoff): 66 s on 16 vCPUs (AMD EPYC).", "r²SCAN+rVV10 single point (36 atoms, 108 k-points): 37 s on 16 vCPUs (AMD EPYC).", "Together these used 27 vCPU-minutes."]}}